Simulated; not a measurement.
{"property": "binding energies and charge levels of a defect pair", "host": "β-Si₃N₄", "formula": "Si3N4", "space_group": "P6_3/m", "defect": "C on a site of Si next to P on a site of Si", "symbol": "C_Si–P_Si", "method": "The defects' values and the gaps are calculated by DFT, and not measured. The main ones are the hybrid HSE06's, with PBE0's and r²SCAN's beside them where those were obtained. The program is the DFT code, a plane-wave PAW code, at 420 eV, with one mean-value k-point in each supercell. In every functional the cell is held at r²SCAN's lattice, and the host's sites and the distances between them are r²SCAN's. At each charge r²SCAN relaxed many starts in the small cell (sites, bonds made or broken, spins and random moves), and the best of those in the main cell. HSE06 then relaxed the best few at the charges that might be stable, with further starts where a carrier might settle on one atom. PBE0, whose gap is wider, relaxed HSE06's lowest states again. Charged cells have Kumagai and Oba's correction (Phys. Rev. B 89, 195205), by our own code, with the static permittivity. Band edges are the perfect crystal's in the same functional, a hybrid's from a coarse mesh plus r²SCAN's change to a fine one, and they aren't shifted to the measured gap. As a check of the size, r²SCAN's lowest structures were relaxed again in the large cell. There is no spin–orbit coupling, dispersion term or vibrational energy. Each run's spin is collinear and fixed. Open shells with no net spin were tried only on dangling bonds in a covalent crystal, or where some moments had turned over by themselves. Holes on separate anions were mostly tried only with parallel spins, so their net spin is undecided.", "known_error": "Against 60 measured levels of pairs, most of them in Si and none a deep one in an oxide, this method's HSE06 missed by 0.09 eV on average and by at most 0.42, so close levels or spins may be in the wrong order, and 14 of the 60 came out metastable or at or beyond a band's edge. Against 18 measured binding energies HSE06 missed by 0.21 eV on average and by at most 0.74, nearly always binding too strongly. Other functionals' values weren't checked against measurements. Levels in wide-gap oxides and nitrides are probably less sure, since they move with the share of exact exchange. The large cell moved about 95% of r²SCAN's levels and bindings by 0.09 eV or less, though it tends to move a layered host's further. Searching 61 defects again, with three times the random moves, found a lower state in HSE06 for 5 of them, by 0.2 to 0.5 eV, and at 7 of 183 stable charges.", "definitions": "The two parts are nearest neighbours of their kinds of site, except where an atom has left its site and joins them, and an interstitial lies beside its partner or on an atom beside it. A binding energy is the separate parts' energy less the pair's, so it's positive where they attract. At a fixed charge the parts share it in the cheapest way that their counted states allow, which may leave a hole (h⁺) or an electron (e⁻) to the crystal. At a given Fermi level each has its own stable charge, and electrons come and go at that level. A neutral defect is the lowest of its neutral state and its charged ones with their carriers given to the crystal, at the band's edge or self-trapped. Each charge has the lowest sites, shape and spin that were found for it, so a level may join states on unlike sites. Levels are thermodynamic. Stable charges, structures and unlabelled values are HSE06's. A level at or just beyond an edge is of a localised state, and may lie inside the real gap, above all where HSE06's is too narrow. Another functional's values are for the same charges, from its own valence band, and may lie outside its own gap. They're left out where no such state was obtained in it, or its lowest isn't counted. A state isn't counted if a carrier has over 30% of its weight spread on the far half of the atoms, so shallow, hydrogen-like levels are missing, and such a donor or acceptor shows as charged across the gap. Nor is one in which the host breaks down at an extreme charge, by joining its anions with more holes than the parts bring or by further atoms leaving their sites, though most that have a milder charge's shape do count, as do most pairs with v_O at +2. Such states weren't searched in full. A state's energy is its cell's less the perfect cell's, with its electrons exchanged at the valence band's top and no reservoir for its atoms. Its nearest atoms are in Å from its middle. An atom's moment is the spin in its share of the cell, which can be a neighbour's dangling bond's. A small v is a vacancy.", "notes_with_values_in_HSE06_unless_they_name_another_method": ["Some of these results are doubtful; see the notes after them."], "band_gap_eV": {"HSE06": 5.78, "PBE0": 6.54, "r2SCAN": 4.99}, "binding_energies": {"at_fixed_charge": [{"reaction": "C_Si(0) + P_Si(+1) → C_Si–P_Si(+1)", "binding_eV": {"HSE06": 0.35, "PBE0": 0.35, "r2SCAN": 0.43, "r2SCAN_in_the_large_cell": 0.42}}, {"reaction": "C_Si(-1) + P_Si(+1) → C_Si–P_Si(0)", "binding_eV": {"HSE06": 1.6, "PBE0": 1.6, "r2SCAN": 1.58, "r2SCAN_in_the_large_cell": 1.59}}, {"reaction": "C_Si(0) + P_Si(-1) → C_Si–P_Si(-1)", "binding_eV": {"HSE06": 1.5, "PBE0": 1.5, "r2SCAN": 1.46, "r2SCAN_in_the_large_cell": 1.5}}, {"reaction": "C_Si(-2) + P_Si(-1) → C_Si–P_Si(-3)", "binding_eV": {"HSE06": 0.86, "PBE0": 0.86, "r2SCAN": 0.88, "r2SCAN_in_the_large_cell": 0.82}}, {"reaction": "C_Si(-2) + P_Si(-3) → C_Si–P_Si(-5)", "binding_eV": {"HSE06": 0.25, "PBE0": 0.25, "r2SCAN": 0.27, "r2SCAN_in_the_large_cell": 0.57}}], "by_fermi_level_in_HSE06": [{"fermi_level": "the valence band's top", "reaction": "C_Si(+1) + P_Si(+1) + e⁻ → C_Si–P_Si(+1)", "binding_eV": {"HSE06": -0.1}}, {"fermi_level": "mid-gap", "reaction": "C_Si(0) + P_Si(+1) → C_Si–P_Si(+1)", "binding_eV": {"HSE06": 0.35}}, {"fermi_level": "the conduction band's bottom", "reaction": "C_Si(-4) + P_Si(-3) → C_Si–P_Si(-5) + 2 e⁻", "binding_eV": {"HSE06": -0.51}}], "between_neutral_defects_in_HSE06": {"binding_eV": {"HSE06": 2.01}, "with_their_carriers_in_the_crystal": []}, "further_apart_in_r2SCAN": {"charge": 1, "about": "Some pairings beyond nearest neighbours, on the nearest pair's kinds of site, each relaxed once at its spin, with no search. A negative energy means that it's bound more strongly.", "pairings": [{"sites_apart_Å": 3.89, "energy_above_the_nearest_pair_eV": {"r2SCAN": 0.36}}]}}, "stable_charges_in_HSE06": [1, 0, -1, -3, -5], "charge_transition_levels": [{"transition": "(+1/0)", "above_valence_band_eV": {"HSE06": 3.06, "PBE0": 3.44, "r2SCAN": 2.4, "r2SCAN_in_the_large_cell": 2.39}, "below_conduction_band_in_HSE06_eV": 2.71}, {"transition": "(0/-1)", "above_valence_band_eV": {"HSE06": 3.82, "PBE0": 4.21, "r2SCAN": 3.25, "r2SCAN_in_the_large_cell": 3.23}, "below_conduction_band_in_HSE06_eV": 1.96}, {"transition": "(-1/-3)", "above_valence_band_eV": {"HSE06": 4.58, "PBE0": 4.96, "r2SCAN": 3.88, "r2SCAN_in_the_large_cell": 3.94}, "below_conduction_band_in_HSE06_eV": 1.2}, {"transition": "(-3/-5)", "above_valence_band_eV": {"HSE06": 5.3, "PBE0": 5.68, "r2SCAN": 4.63, "r2SCAN_in_the_large_cell": 4.46}, "below_conduction_band_in_HSE06_eV": 0.48}], "levels_of_metastable_charges_between": [{"transition": "(-1/-2)", "above_valence_band_eV": {"HSE06": 4.65, "r2SCAN": 3.85}, "below_conduction_band_in_HSE06_eV": 1.12}, {"transition": "(-2/-3)", "above_valence_band_eV": {"HSE06": 4.51, "r2SCAN": 3.92}, "below_conduction_band_in_HSE06_eV": 1.27}, {"transition": "(-4/-5)", "above_valence_band_eV": {"HSE06": 4.58, "r2SCAN": 4.09}, "below_conduction_band_in_HSE06_eV": 1.2}], "parts_alone": {"C_Si": {"stable_charges_in_HSE06": [1, 0, -2, -4], "charge_transition_levels": [{"transition": "(+1/0)", "above_valence_band_eV": {"HSE06": 0.44, "PBE0": 0.82, "r2SCAN": -0.01, "r2SCAN_in_the_large_cell": -0.01}, "below_conduction_band_in_HSE06_eV": 5.33}, {"transition": "(0/-2)", "above_valence_band_eV": {"HSE06": 4.26, "PBE0": 4.64, "r2SCAN": 3.59, "r2SCAN_in_the_large_cell": 3.6}, "below_conduction_band_in_HSE06_eV": 1.52}, {"transition": "(-2/-4)", "above_valence_band_eV": {"HSE06": 5.4, "PBE0": 5.79, "r2SCAN": 4.72, "r2SCAN_in_the_large_cell": 4.73}, "below_conduction_band_in_HSE06_eV": 0.38}], "levels_of_metastable_charges_between": [{"transition": "(0/-1)", "above_valence_band_eV": {"HSE06": 4.32, "PBE0": 4.7, "r2SCAN": 3.55, "r2SCAN_in_the_large_cell": 3.55}, "below_conduction_band_in_HSE06_eV": 1.46}, {"transition": "(-1/-2)", "above_valence_band_eV": {"HSE06": 4.2, "PBE0": 4.59, "r2SCAN": 3.63, "r2SCAN_in_the_large_cell": 3.65}, "below_conduction_band_in_HSE06_eV": 1.58}, {"transition": "(-2/-3)", "above_valence_band_eV": {"HSE06": 5.41, "PBE0": 5.8, "r2SCAN": 4.66, "r2SCAN_in_the_large_cell": 4.7}, "below_conduction_band_in_HSE06_eV": 0.36}, {"transition": "(-3/-4)", "above_valence_band_eV": {"HSE06": 5.39, "PBE0": 5.77, "r2SCAN": 4.77, "r2SCAN_in_the_large_cell": 4.75}, "below_conduction_band_in_HSE06_eV": 0.39}]}, "P_Si": {"stable_charges_in_HSE06": [1, -1, -3], "charge_transition_levels": [{"transition": "(+1/-1)", "above_valence_band_eV": {"HSE06": 4.02, "PBE0": 4.4, "r2SCAN": 3.34, "r2SCAN_in_the_large_cell": 3.34}, "below_conduction_band_in_HSE06_eV": 1.76}, {"transition": "(-1/-3)", "above_valence_band_eV": {"HSE06": 4.99, "PBE0": 5.38, "r2SCAN": 4.32, "r2SCAN_in_the_large_cell": 4.34}, "below_conduction_band_in_HSE06_eV": 0.79}], "levels_of_metastable_charges_between": [{"transition": "(+1/0)", "above_valence_band_eV": {"HSE06": 4.73, "r2SCAN": 4.01}, "below_conduction_band_in_HSE06_eV": 1.05}, {"transition": "(0/-1)", "above_valence_band_eV": {"HSE06": 3.31, "r2SCAN": 2.67}, "below_conduction_band_in_HSE06_eV": 2.47}, {"transition": "(-1/-2)", "above_valence_band_eV": {"HSE06": 5.28, "PBE0": 5.67, "r2SCAN": 4.54, "r2SCAN_in_the_large_cell": 4.56}, "below_conduction_band_in_HSE06_eV": 0.49}, {"transition": "(-2/-3)", "above_valence_band_eV": {"HSE06": 4.7, "PBE0": 5.08, "r2SCAN": 4.1, "r2SCAN_in_the_large_cell": 4.12}, "below_conduction_band_in_HSE06_eV": 1.08}]}}, "states": [{"method": "HSE06", "charge": 2, "stable_for_fermi_levels_eV": null, "net_spin_μB": 1, "structure": "One C lies 0.70 Å from a 4-fold site of Si, with 3 N at 1.37 to 1.40 Å. One P lies on a 4-fold site of Si, with 4 N at 1.64 to 1.65 Å. Those two atoms are 3.67 Å apart. Its largest moments, in μB, are 0.70 on N.", "energy_eV": {"HSE06": 271.165}, "of_which_Kumagai_Oba_correction_eV": 0.708}, {"method": "HSE06", "charge": 1, "stable_for_fermi_levels_eV": [0.0, 3.06], "net_spin_μB": 0, "structure": "One C lies 0.66 Å from a 4-fold site of Si, with 3 N at 1.37 to 1.40 Å. One P lies on a 4-fold site of Si, with 4 N at 1.54 to 1.69 Å. Those two atoms are 3.55 Å apart.", "energy_eV": {"HSE06": 271.087}, "of_which_Kumagai_Oba_correction_eV": 0.144, "nearest_atoms": ["C -0.92 1.52 0.00", "P 0.92 -1.52 0.00", "N -1.72 0.41 0.00", "N -0.58 2.11 -1.22", "N -0.58 2.11 1.22", "N 1.17 0.00 0.00", "N 2.38 -2.35 -0.01", "N 0.08 -2.03 -1.37", "N 0.08 -2.03 1.37"], "next_state_found": {"method": "HSE06", "higher_by_eV": {"HSE06": 0.24}, "net_spin_μB": 0, "structure": "One P lies on a 4-fold site of Si, with 4 N at 1.56 to 1.69 Å. One C lies 0.48 Å from a 4-fold site of Si, with 3 N at 1.38 to 1.43 Å. Those two atoms are 3.50 Å apart."}}, {"method": "HSE06", "charge": 0, "stable_for_fermi_levels_eV": [3.06, 3.82], "net_spin_μB": 1, "structure": "One C lies 0.51 Å from a 4-fold site of Si, with 3 N at 1.44 to 1.46 Å. One P lies on a 4-fold site of Si, with 4 N at 1.54 to 1.68 Å. Those two atoms are 3.36 Å apart. Its largest moments, in μB, are 0.64 on C.", "energy_eV": {"HSE06": 274.15}, "of_which_Kumagai_Oba_correction_eV": 0, "nearest_atoms": ["C 0.00 -0.18 1.67", "P 0.00 0.18 -1.67", "N 1.22 -0.87 1.36", "N -0.02 0.89 2.65", "N -1.25 -0.87 1.36", "N 0.02 1.14 -0.47", "N 1.31 -0.87 -1.68", "N -0.05 1.02 -3.12", "N -1.32 -0.86 -1.67"], "next_state_found": {"method": "HSE06", "higher_by_eV": {"HSE06": 0.05}, "net_spin_μB": 1, "structure": "One P lies on a 4-fold site of Si, with 4 N at 1.54 to 1.69 Å. One C lies 0.50 Å from a 4-fold site of Si, with 3 N at 1.44 to 1.46 Å. Those two atoms are 3.54 Å apart. Its largest moments, in μB, are 0.64 on C."}}, {"method": "HSE06", "charge": -1, "stable_for_fermi_levels_eV": [3.82, 4.58], "net_spin_μB": 0, "structure": "One C lies 0.90 Å from a 4-fold site of Si, with 3 N at 1.50 to 1.52 Å and 1 Si at 1.95 Å. One P lies on a 4-fold site of Si, with 4 N at 1.53 to 1.69 Å. Those two atoms are 3.72 Å apart.", "energy_eV": {"HSE06": 277.968}, "of_which_Kumagai_Oba_correction_eV": 0.293, "nearest_atoms": ["C -0.01 -0.27 1.84", "P 0.01 0.27 -1.84", "N 0.04 1.11 2.42", "N 1.23 -0.80 1.18", "N -1.28 -0.76 1.19", "N 0.02 1.22 -0.64", "N 1.31 -0.78 -1.87", "N -1.32 -0.77 -1.85", "N -0.04 1.11 -3.30", "Si -0.01 0.04 3.76"], "next_state_found": {"method": "HSE06", "higher_by_eV": {"HSE06": 0.28}, "net_spin_μB": 0, "structure": "One P lies 0.34 Å from a 4-fold site of Si, with 4 N at 1.64 to 1.88 Å and 1 C at 1.88 Å. One C lies 0.92 Å from a 4-fold site of Si, with 3 N at 1.48 to 1.53 Å and 1 P at 1.88 Å. Those two atoms are 1.88 Å apart."}}, {"method": "HSE06", "charge": -2, "stable_for_fermi_levels_eV": null, "net_spin_μB": 1, "structure": "One C lies 0.96 Å from a 4-fold site of Si, with 2 N at 1.42 Å and 1 P at 1.77 Å. One P lies 0.76 Å from a 4-fold site of Si, with 3 N at 1.53 to 1.71 Å and 1 C at 1.77 Å. Those two atoms are 1.77 Å apart. Its largest moments, in μB, are 0.63 on C.", "energy_eV": {"HSE06": 282.62}, "of_which_Kumagai_Oba_correction_eV": 0.858}, {"method": "HSE06", "charge": -3, "stable_for_fermi_levels_eV": [4.58, 5.3], "net_spin_μB": 0, "structure": "One C lies between the sites, with 2 N at 1.49 to 1.51 Å, 1 P at 1.79 Å and 1 Si at 1.90 Å. One P lies 0.94 Å from a 4-fold site of Si, with 3 N at 1.53 to 1.71 Å and 1 C at 1.79 Å. A 4-fold site of Si is empty, 1.35 Å from the C and 2.10 Å from the P. Those two atoms are 1.79 Å apart.", "energy_eV": {"HSE06": 287.127}, "of_which_Kumagai_Oba_correction_eV": 1.915, "nearest_atoms": ["C -0.62 -0.33 0.36", "P 0.15 0.04 -1.21", "N 0.20 -1.42 0.97", "N -1.06 1.03 0.88", "N 1.50 0.64 -0.86", "N 0.16 -1.46 -1.95", "N -1.11 0.95 -1.93", "Si -1.41 -2.01 0.78", "N 1.42 0.73 2.46"]}, {"method": "HSE06", "charge": -4, "stable_for_fermi_levels_eV": null, "net_spin_μB": 1, "structure": "One C lies 0.92 Å from a 3-fold site of N, with 1 N at 1.37 Å, 1 P at 1.68 Å and 1 Si at 1.88 Å. One P lies on a 4-fold site of Si, with 3 N at 1.54 to 1.68 Å and 1 C at 1.68 Å. A 4-fold site of Si is empty, 4.43 Å from the C and 2.96 Å from the P. Those two atoms are 1.68 Å apart. Its largest moments, in μB, are 0.53 on C and 0.20 on N.", "energy_eV": {"HSE06": 293.142}, "of_which_Kumagai_Oba_correction_eV": 3.357}, {"method": "HSE06", "charge": -5, "stable_for_fermi_levels_eV": [5.3, 5.78], "net_spin_μB": 0, "structure": "One N lies between the sites, with 1 C at 1.56 Å, 3 Si at 1.77 to 1.87 Å and 1 N at 2.31 Å. One C lies 0.34 Å from a 3-fold site of N, with 1 N at 1.56 Å, 1 P at 1.71 Å and 2 Si at 1.84 to 1.85 Å. One P lies on a 4-fold site of Si, with 3 N at 1.53 to 1.72 Å and 1 C at 1.71 Å. A 4-fold site of Si is empty, 4.34 Å from the N, 3.07 Å from the C and 3.02 Å from the P. Of the host's other atoms, these have drawn together: Si–Si from 3.00 to 2.51 Å and Si–N from 3.11 to 1.80 Å. Of the host's other atoms, these have drawn apart: Si–N from 1.73 to 2.51 Å.", "energy_eV": {"HSE06": 297.718}, "of_which_Kumagai_Oba_correction_eV": 5.363, "nearest_atoms": ["N 0.37 -1.79 -0.87", "C 0.57 -0.45 -0.11", "P -0.39 -0.17 1.28", "N -0.71 1.32 1.43", "N -1.89 -0.96 1.18", "N 0.47 -0.76 2.65", "Si -0.29 -0.40 -1.75", "N 0.91 3.44 -0.28", "Si 2.08 -1.48 -0.31", "N -2.02 3.56 -0.30", "Si 0.33 -3.59 -0.37", "N -1.01 1.16 -2.05", "N 2.03 -3.23 -0.16", "N -0.72 -3.67 -1.83", "Si -2.65 0.46 -1.80"], "next_state_found": {"method": "HSE06", "higher_by_eV": {"HSE06": 0.14}, "net_spin_μB": 0, "structure": "One N lies between the sites, with 1 C at 1.54 Å, 3 Si at 1.82 to 1.88 Å and 2 N at 2.34 to 2.36 Å. One C lies 0.30 Å from a 3-fold site of N, with 1 N at 1.54 Å, 1 P at 1.70 Å and 2 Si at 1.80 to 1.89 Å. One P lies on a 4-fold site of Si, with 3 N at 1.53 to 1.73 Å and 1 C at 1.70 Å. A 4-fold site of Si is empty, 4.32 Å from the N, 3.10 Å from the C and 3.03 Å from the P."}}, {"method": "HSE06", "charge": -6, "stable_for_fermi_levels_eV": null, "net_spin_μB": 1, "structure": "One C lies 0.53 Å from a 3-fold site of N, with 1 N at 1.35 Å, 1 P at 1.70 Å and 1 Si at 1.79 Å. One P lies between the sites, with 1 C at 1.70 Å and 2 N at 1.81 to 1.83 Å. A 4-fold site of Si is empty, 1.62 Å from the C and 1.58 Å from the P. A 4-fold site of Si is empty, 1.90 Å from the C and 2.77 Å from the P. The two empty sites are 3.05 Å apart. Those two atoms are 1.70 Å apart. Of the host's other atoms, these have drawn together: Si–N from 3.11 to 1.70 Å. Of the host's other atoms, these have drawn apart: Si–N from 1.73 to 2.54 Å. Its largest moments, in μB, are 0.45 on C and 0.24 on N.", "energy_eV": {"HSE06": 305.042}, "of_which_Kumagai_Oba_correction_eV": 7.58}], "search": {"charges_tried": [-7, -6, -5, -4, -3, -2, -1, 0, 1, 2, 3], "r2SCAN_relaxations_in_the_small_cell": 832, "r2SCAN_relaxations_in_the_main_cell": 71, "HSE06_relaxations": 29}, "host_crystal": {"lattice": "relaxed in r²SCAN", "primitive_cell_Å": ["0.0000 0.0000 -2.9056", "3.8027 -6.5865 0.0000", "-7.6055 0.0000 0.0000"], "atoms_Å": ["Si -4.0126 -3.9121 -2.1792", "Si 0.2099 -2.6744 -0.7264", "Si 1.3817 -5.4311 -0.7264", "Si -5.1844 -1.1554 -2.1792", "Si -2.2112 -1.5190 -2.1792", "Si -1.5916 -5.0676 -0.7264", "N -3.8027 -2.1955 -2.1792", "N 0.0000 -4.3910 -0.7264", "N -2.4278 -4.6168 -2.1792", "N -1.3750 -1.9697 -0.7264", "N -4.8211 -4.4109 -0.7264", "N 1.0184 -2.1756 -2.1792", "N 1.4094 -6.3806 -2.1792", "N -5.2121 -0.2059 -0.7264"], "static_permittivity_in_r2SCAN_xx_yy_zz": [7.7, 7.7, 7.7], "supercells": {"small": {"atoms": 84, "nearest_image_Å": 9.6}, "main": {"atoms": 168, "nearest_image_Å": 13.2, "matrix": [[0, 2, 1], [0, 1, -1], [-4, -1, 0]], "k_point": [0.105, -0.188, -0.292]}, "large": {"atoms": 336, "nearest_image_Å": 16.3}}}, "notes_on_the_results": {"notes_with_values_in_HSE06_unless_they_name_another_method": ["C_Si–P_Si(-5) is metastable: in r²SCAN the same atoms are 0.47 eV lower as another defect, which isn't counted and wasn't itself searched. There: One N lies between the sites, with 1 C at 1.46 Å, 3 Si at 1.79 to 1.94 Å and 2 N at 2.31 Å. One C lies 0.39 Å from a 3-fold site of N, with 1 N at 1.46 Å, 1 P at 1.80 Å and 2 Si at 1.89 Å. One P lies on a 4-fold site of Si, with 3 N at 1.53 to 1.74 Å and 1 C at 1.80 Å. A 4-fold site of Si is empty, 4.60 Å from the N, 3.46 Å from the C and 3.00 Å from the P.", "C_Si–P_Si(-5) has rearranged so that the C lies 0.34 Å from a site of N, so its binding and levels aren't those of a plain pair on nearest sites.", "C_Si–P_Si(-5) has more of the host's atoms off their sites than at +1, so its further carriers may be held by the rearranged host as much as by the defect.", "C_Si–P_Si(-5) moves, in r²SCAN, by -0.24 eV in the large cell, so its energy isn't converged with the size.", "C_Si–P_Si(-5) has more electrons than such parts usually hold, near the conduction band, so some may be the host's own.", "C_Si–P_Si(-5) has a charge correction of 5.4 eV, so its energy is less sure.", "C_Si–P_Si(-5) fits a point charge poorly, so its correction may be off by 0.2 eV, by a rough estimate.", "C_Si(-4) is metastable: in r²SCAN the same atoms are 0.20 eV lower as another defect, which isn't counted and wasn't itself searched. There: One N lies between the sites, with 1 C at 1.28 Å, 2 Si at 1.79 to 2.11 Å and 1 N at 2.21 Å. One C lies 0.39 Å from a 3-fold site of N, with 1 N at 1.28 Å and 2 Si at 1.79 to 1.83 Å. A 4-fold site of Si is empty, 2.39 Å from the N and 1.98 Å from the C. Those two atoms are 1.28 Å apart.", "C_Si(-4) has more electrons than such parts usually hold, near the conduction band, so some may be the host's own.", "C_Si(-4) has a charge correction of 3.4 eV, so its energy is less sure.", "C_Si(+2) has a state in which atoms of the host have joined or left their sites, which isn't counted, whether the host or a guest holds the further holes. It would lie under the less positive charges for a Fermi level below 0.19 eV.", "P_Si(-3) has more electrons than such parts usually hold, near the conduction band, so some may be the host's own."]}, "run_times": ["search of many r²SCAN relaxations, four at a time, in the small cell, 14 runs (84 atoms): 636 to 2,412 s each on 16 vCPUs (AMD EPYC).", "r²SCAN relaxation, in the main cell, 73 runs: 31 to 229 s each on 8 vCPUs (AMD EPYC, Intel Xeon).", "HSE06 band edges, in the primitive cell (14 atoms): 13 s on 32 vCPUs (AMD EPYC).", "r²SCAN band edges, in the primitive cell, 2 runs (14 atoms): 4 to 16 s each on 32 vCPUs (AMD EPYC).", "HSE06 relaxation, in the main cell, 30 runs: 5 to 21 s each on one H100.", "r²SCAN relaxation, in the large cell: 35 s on 32 vCPUs (AMD EPYC).", "r²SCAN relaxation, in the large cell, 6 runs: 5 to 10 s each on one H100.", "PBE0 relaxation, in the main cell, 7 runs: 5 to 10 s each on one H100.", "PBE0 band edges, in the primitive cell (14 atoms): 11 s on 32 vCPUs (AMD EPYC)."]}